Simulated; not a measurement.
{"formula": "Sr3Rh4Zn2", "space_group": "C2/m", "property": "orbital make-up of the electronic states", "method": {"name": "r²SCAN, with Löwdin's projections of the states", "program": "our DFT code", "known_error": "In our tests on 61 crystals, our DFT code and VASP agreed within 0.05 eV on a centre and 1 point on a share nine times in ten, but another choice of orbitals often changes a share by 10 to 60% of itself, and typically moves a centre by 0.1 eV, or by 0.3 for an early metal's d and 0.7 for a metal's p."}, "notes": ["Our DFT code projects the states on free atoms' orbitals, made orthogonal by Löwdin's method, and our own script averages over energy, so counts and shares are approximate.", "A shell's centre is the mean energy of the middle 80% of its filled states, over all its element's atoms, and its marks are the means around their 10% and 90% points. Its count includes its share of the bonds, so a formally empty shell has one too.", "In our tests against measurement (in arXiv:1505.05245 and arXiv:2007.11150), r²SCAN put the d states of Zn and Cd 1.6 to 3.2 eV too high.", "Energies are from the Fermi level, and states are counted down to −12 eV, or −17 for Zn 3d. A shell may have gaps between its marks, so its centre is a mean and needn't be a level. Weight in a distant band can pull a mark far out, and the centre too.", "Densities of states are of both spins, and are converged to about 5%, except beside narrow peaks and in dips. Those at the Fermi level are averaged over about 0.1 eV, so beside a steep edge they take in its tail.", "The rest of the states lies in shells that aren't named, such as most elements' outer s, or in no orbital, as between the atoms. Most metals' empty p shells aren't projected on, so their neighbours' counts and shares take in part of that weight.", "The empty d shell of Sr is projected on for the shares, and not for the counts.", "The d shell of Sr is wide enough to take in part of the neighbours' states, so its weight at the Fermi level can be too high."], "caution": "The crystal's structure or ground state is in some doubt; see the notes after the results.", "structure": {"cell": {"a": 10.973, "b": 4.343, "c": 8.516, "beta": 100.73}, "sites": [["Sr", "2a", 0, 0, 0], ["Sr", "4i", 0.3716, 0, 0.6234], ["Rh", "4i", 0.0818, 0, 0.6343], ["Rh", "4i", 0.2463, 0, 0.9222], ["Zn", "4i", 0.3338, 0, 0.2251]], "relaxed_in": "r²SCAN", "starting_structure": "a guess, made by putting other elements into another crystal's structure, and relaxing or resizing it with learned potentials"}, "values": {"filled_shells": {"Rh 4d": {"electrons_per_atom": 8.7, "centre_eV": -1.99, "lower_mark_eV": -3.6, "upper_mark_eV": -0.6}, "Zn 3d": {"electrons_per_atom": 10.0, "centre_eV": -7.08, "lower_mark_eV": -7.2, "upper_mark_eV": -6.9}}, "states_at_the_fermi_level_per_eV_per_atom": 0.62, "mean_states_per_eV_per_atom_in_ranges_from_the_fermi_level": {"−1.5 to 0 eV": 1.09, "−0.3 to 0 eV": 1.07, "0 to 0.3 eV": 0.44, "0 to 1.5 eV": 0.5}, "shares_at_the_fermi_level_percent": {"Rh 4d": 74, "Sr 4d": 10, "Zn 3d": 1, "the rest": 16}, "states_at_the_fermi_level_per_eV_per_atom_of_its_element": {"Sr 4d": 0.18, "Rh 4d": 1.02, "Zn 3d": 0.017}}, "ground_state": {"method": "r²SCAN", "program": "our DFT code", "energy_above_hull_meV_per_atom": 4, "magnetic_order": "ferromagnetic", "kind_of_order_is_decided_in_this_method": false}, "notes_on_the_results": {"notes": ["Within 1.5 eV of the Fermi level the density of states, per eV and atom and averaged over about 0.1 eV, is highest (2.41) at the lower end of that range. Within 1.5 eV of the Fermi level it is lowest (0.40) at +0.20 eV.", "The remaining notes are on the crystal's structure and ground state.", "The magnetic order is undecided, since the lowest states are too close to rank with confidence. DFT often gives a metal weak moments that the real one lacks, so this one's may not be real."]}, "run_times": {"this_property": ["Our DFT code, r²SCAN single point with density of states, 2 runs (9 atoms, 405 k-points, 2,048-point k-mesh for the density of states, spin-polarised): 2.0 min each on 16 vCPUs (AMD EPYC).", "Of these, the runs added for the analysis of the shells (methods run: r²SCAN) used 33 vCPU-minutes.", "Of these, the runs added for the analysis of the Fermi level (methods run: r²SCAN) used 32 vCPU-minutes.", "A calculation may also rest on runs that weren't added for it."]}}